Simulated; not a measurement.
{"formula": "Ca2FeAl2HSi4BO16", "space_group": "P-1", "property": "band gap", "method": {"name": "HSE06, without phonons or spin–orbit coupling", "program": "dft", "known_error": "In our tests on 44 magnetic insulators of 3d metals, HSE06 missed the measured gap, mostly an edge of absorption, by 0.7 eV on average, and was usually too wide."}, "notes": ["Excitations within a partly filled d shell can absorb light far below this gap.", "Coordinates of k are in the reciprocal axes of the conventional cell.", "The remaining notes are on the crystal's structure and ground state.", "r²SCAN+U can choose the wrong magnetic order, or give one to a crystal that really has none."], "caution": "The crystal's structure or ground state is in some doubt; see the notes after the results.", "structure": {"cell": {"a": 7.13, "b": 8.982, "c": 9.213, "alpha": 88.33, "beta": 77.4, "gamma": 81.71}, "sites": [["Ca", "2i", 0.185, 0.4178, 0.0991], ["Ca", "2i", 0.2505, 0.8937, 0.6525], ["Fe", "2i", 0.2328, 0.611, 0.4102], ["Al", "2i", 0.0529, 0.2461, 0.8008], ["Al", "2i", 0.3518, 0.0783, 0.9354], ["H", "2i", 0.0089, 0.8769, 0.9578], ["Si", "2i", 0.2075, 0.2659, 0.4503], ["Si", "2i", 0.2188, 0.9774, 0.2749], ["Si", "2i", 0.3042, 0.5103, 0.7438], ["Si", "2i", 0.3588, 0.7302, 0.9802], ["B", "2i", 0.4622, 0.2111, 0.6337], ["O", "2i", 0.0219, 0.9343, 0.2423], ["O", "2i", 0.0508, 0.3108, 0.6041], ["O", "2i", 0.0964, 0.1779, 0.9948], ["O", "2i", 0.1257, 0.4334, 0.8438], ["O", "2i", 0.1308, 0.131, 0.3723], ["O", "2i", 0.2047, 0.677, 0.1232], ["O", "2i", 0.227, 0.4036, 0.3384], ["O", "2i", 0.2365, 0.6382, 0.6332], ["O", "2i", 0.2788, 0.884, 0.8996], ["O", "2i", 0.3246, 0.1458, 0.7456], ["O", "2i", 0.3284, 0.8598, 0.3817], ["O", "2i", 0.3804, 0.0051, 0.1275], ["O", "2i", 0.401, 0.586, 0.8648], ["O", "2i", 0.4168, 0.1887, 0.4869], ["O", "2i", 0.4365, 0.255, 0.9804], ["O", "2i", 0.4682, 0.3746, 0.657]], "relaxed_in": "r²SCAN+U (U = 2.5 eV on Fe)", "starting_structure": "a calculated one from the Materials Project"}, "values": {"band_gap_eV": 4.02, "gap_type": "direct", "valence_top_at": "Γ", "conduction_bottom_at": "Γ", "least_direct_gap_eV": 4.02, "sizes_of_the_largest_moments_within_atomic_spheres_μB": {"Fe": 3.41}}, "ground_state": {"method": "r²SCAN+U", "program": "dft", "energy_above_hull_meV_per_atom": 0, "band_gap_eV": 3.29, "magnetic_order": "ferromagnetic", "kind_of_order_is_decided_in_this_method": false}, "notes_on_the_results": {"notes": ["Both edges belong to the minority spin.", "The valence bands are as high at the zone-boundary point k = (0.5, 0, 0), to within 0.01 eV.", "The remaining notes are on the crystal's structure and ground state.", "The magnetic order is undecided, since the lowest states are too close to rank with confidence.", "The gap depends on the order: in r²SCAN+U and on the same k-points, another state, with opposed spins and no net moment, has a gap that is 0.05 eV wider."]}, "run_times": {"this_property": ["HSE06 single point with band energies (54 atoms, 12 k-points, bands at 7 k-points, spin-polarised): 2.6 min on 16 vCPUs (AMD EPYC)."]}}